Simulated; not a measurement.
{"material": "amorphous Ge₃₉Se₄₀Te₂₁", "nominal_atomic_percent": {"Ge": 39.0, "Se": 40.0, "Te": 21.0}, "how_its_cells_were_made": "A learned potential (a NEP) cooled 6 melts of about 100 atoms (starting temperature 1200 K) at 0.7 K/ps, under 0.3 GPa, and another, PET-MAD, annealed them. VASP, in r²SCAN+rVV10 without spin, then relaxed each glass's atoms and volume at 0 K. The melts were cooled under a load, which was chosen to bring six trial glasses near their measured densities. So fast a quench leaves more disorder than a real glass has, and the composition may really crystallise or unmix.", "cell": "Number 6 of 6. One cell's values scatter about the glass's.", "atoms_in_the_cell": {"Ge": 39, "Se": 40, "Te": 21}, "structure": {"method": "A learned potential's quench, last relaxed in r²SCAN+rVV10 by our DFT code.", "cubic_cell_side_angstrom": 14.423, "positions_angstrom": {"Ge": [[7.92, 5.68, 11.32], [2.34, 11.95, 0.27], [7.18, 3.81, 5.06], [6.62, 13.17, 1.64], [2.26, 6.98, 5.95], [7.64, 0.48, 6.13], [2.76, 11.33, 6.64], [4.63, 2.69, 7.2], [9.05, 6.68, 0.27], [11.52, 9.83, 14.17], [7.19, 12.99, 10.75], [2.59, 14.31, 0.85], [1.81, 6.91, 1.5], [12.75, 1.87, 9.96], [11.38, 13.67, 11.29], [2.16, 14.4, 8.31], [14.16, 11.35, 12.55], [7.04, 9.02, 9.49], [7.95, 9.92, 0.55], [1.31, 6.55, 12.35], [13.87, 8.7, 7.18], [3.88, 6.15, 0.43], [10.41, 3.9, 10.51], [0.77, 5.65, 8.86], [1.28, 14.15, 11.27], [10.63, 10.23, 3.23], [10.35, 13.84, 4.02], [1.9, 9.07, 9.68], [1.5, 3.26, 8.82], [12.92, 13.41, 1.18], [13.59, 4.61, 2.65], [11.58, 6.2, 2.73], [4.87, 0.4, 12.54], [10.89, 2.67, 4.23], [4.32, 12.87, 4.23], [5.13, 4.97, 4.28], [9.96, 11.13, 9.06], [3.75, 10.11, 1.19], [8.27, 2.07, 12.95]], "Se": [[6.33, 6.76, 9.97], [11.68, 3.5, 8.55], [10.61, 0.95, 5.89], [8.03, 3.33, 10.58], [12.68, 14.11, 9.13], [2.23, 11.9, 12.25], [5.59, 9.36, 7.6], [13.97, 6.01, 10.86], [0.87, 12.74, 7.13], [1.27, 9.35, 5.79], [9.24, 8.88, 8.6], [2.77, 7.0, 8.71], [10.21, 6.21, 10.93], [13.19, 3.19, 4.57], [2.11, 9.02, 2.54], [13.9, 6.28, 6.94], [1.27, 5.62, 3.42], [0.93, 1.83, 7.09], [11.06, 11.13, 11.12], [10.02, 11.41, 1.05], [2.59, 1.12, 13.06], [3.38, 3.83, 5.49], [7.19, 1.7, 4.01], [3.8, 3.27, 9.37], [6.84, 3.54, 7.39], [0.46, 2.52, 10.83], [5.84, 2.35, 13.35], [3.38, 10.75, 9.07], [14.01, 9.53, 9.37], [7.23, 5.53, 13.59], [11.78, 9.3, 6.22], [5.27, 14.35, 10.23], [8.49, 14.07, 12.45], [0.02, 6.77, 14.35], [9.41, 8.57, 13.26], [2.08, 8.77, 12.02], [5.5, 11.03, 2.63], [14.41, 11.32, 0.66], [8.33, 12.84, 8.67], [13.61, 13.85, 12.72]], "Te": [[0.49, 0.69, 2.24], [8.14, 12.6, 4.63], [1.81, 12.39, 3.49], [4.63, 0.59, 2.42], [11.63, 11.68, 7.13], [11.51, 2.35, 12.24], [3.3, 4.92, 12.64], [14.22, 2.97, 0.65], [4.62, 0.13, 6.67], [5.14, 8.36, 14.25], [8.39, 7.94, 2.44], [5.06, 4.27, 1.78], [10.96, 5.0, 0.43], [4.88, 7.59, 4.46], [5.29, 12.58, 13.77], [10.49, 1.21, 2.08], [6.48, 10.57, 11.52], [9.52, 4.89, 4.71], [7.2, 8.18, 5.9], [12.55, 8.65, 2.07], [12.52, 12.36, 3.78]]}}, "density": {"method": "The volume that VASP's r²SCAN+rVV10 gave after the learned potential's quench.", "known_error": "It was about 4% under the measured density in 32 chalcogenide glasses and films.", "g_per_cm3": 4.8}, "thermal_conductivity": {"method": "Calculated by the harmonic theory of Allen and Feldman, in r²SCAN+rVV10 without spin, by our plane-wave PAW DFT code. That relaxed the cell's atoms again at its volume, to 0.003 eV/Å, and found its force constants by perturbation theory, at 300 eV and Γ. They were interpolated to 4×4×4 wavevectors, with the long-ranged forces of the Born charges. A mode's diffusivity sums its couplings to the others by the heat flux, and we gave that sum's delta function a Gaussian's standard deviation of 0.37 meV, which is four spacings of the lower half of the modes. The modes have Bose–Einstein statistics, and the structure is frozen at every temperature. Anharmonicity, the long free paths of sound waves, any electrons' heat and a film's interfaces are left out.", "known_error": "It usually reads low, and it failed its check on changes. For about 35 chalcogenide glasses and films at room temperature, it gave a median of about 0.75 of the measured value, and 0.6 to 1.15 for eight in ten. Most bulk selenides read about 0.7, as did Ge₂Sb₂Te₅, the best-measured film, while one laboratory's films and two Te-rich glasses mostly read high. It followed the changes among bulk Ge–Ga–Se glasses, but among like tellurides it did worse than assuming none. Other temperatures are unchecked, and many such glasses soften or crystallise below 600 K.", "at_300_k_w_per_m_k": 0.158, "along_x_y_and_z_at_300_k_w_per_m_k": [0.17, 0.169, 0.134], "by_temperature_w_per_m_k": {"100 K": 0.143, "150 K": 0.152, "200 K": 0.155, "250 K": 0.157, "300 K": 0.158, "400 K": 0.159, "500 K": 0.159, "600 K": 0.16}}, "dielectric_response": {"method": "Perturbation theory in r²SCAN+rVV10 by our DFT code, on one shifted k-point, with the ions' part from the harmonic modes at Γ. One soft mode can dominate that part in a cell.", "known_error": "These weren't checked against measurements, and defect levels in a quenched cell's gap can inflate them. In 99 chalcogenide cells the electronic constant was a median 6% above that of a method in VASP, and the static one 9%. In this cell, the program warned that the k-points may be too few for this response.", "electronic_dielectric_constant": 11.0, "static_dielectric_constant": 18.7, "mean_born_charges_e": {"Ge": 2.29, "Se": -1.73, "Te": -0.97}}, "run_times": ["r²SCAN+rVV10 relaxation, perturbation theory with a field and Allen–Feldman sums in our DFT code (100 atoms): 1,174 s on 16 vCPUs (AMD EPYC)."]}